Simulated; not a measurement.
{"formula": "Cs2SnAs2", "space_group": "Ibam", "property": "spin–orbit splittings at the band edges", "method": {"name": "r²SCAN with spin–orbit coupling", "program": "dft", "known_error": "In our tests on 11 semiconductors with no atom heavier than tellurium, r²SCAN's split-off energies were typically 5% under the measured ones (in Carrier and Wei, arXiv:cond-mat/0403409), while its gaps are usually too narrow, and its spin splittings have had only one test against measurement (Sakano et al., arXiv:1205.3005)."}, "notes": ["The bands, and so the gap, were made self-consistent with spin–orbit coupling, with no atom moved.", "The crystal has an inversion, which with time reversal keeps every level twofold, so no band's spins are split.", "Coordinates of k are in the reciprocal axes of the conventional cell.", "The remaining notes are on the crystal's structure and ground state.", "The gap in r²SCAN+rVV10 is typically 20 to 30% too narrow, by our tests."], "structure": {"cell": {"a": 7.707, "b": 14.698, "c": 6.932}, "sites": [["Cs", "8j", 0.1598, 0.3531, 0], ["Sn", "4a", 0, 0, 0.25], ["As", "8j", 0.1758, 0.099, 0]], "relaxed_in": "r²SCAN+rVV10", "starting_structure": "a measured one from the Crystallography Open Database"}, "values": {"r²SCAN_gap_without_the_coupling_eV": 1.35, "r²SCAN_gap_with_the_coupling_eV": 1.35, "valence_top_at": "zone-boundary point k = (0, 1, 0)", "conduction_bottom_at": "near k = (0.23, 0.01, 0.41)", "valence_spin_splitting_meV": 0, "valence_spin_splitting_coefficient_α_eV_Å": 0, "conduction_spin_splitting_meV": 0, "conduction_spin_splitting_coefficient_α_eV_Å": 0}, "ground_state": {"method": "r²SCAN+rVV10", "program": "dft", "energy_above_hull_meV_per_atom": 0, "magnetic_order": "none"}, "notes_on_the_results": {"notes": ["Without the coupling, neither edge is a threefold level that lies clear of the other bands, so no split-off energy is given."]}, "run_times": {"this_property": ["r²SCAN single point, 2 runs (10 atoms): 11 s (32 k-points) and 23 s (96 k-points) on 4 vCPUs (AMD EPYC).", "r²SCAN single point with band energies, 4 runs (10 atoms, 32 k-points): from 14 s (bands at 22 k-points) to 18 s (bands at 31 k-points) on 4 vCPUs (AMD EPYC), summing to 65 s.", "r²SCAN+SOC single point with band energies (10 atoms, 32 k-points, with a search for the band edges over many further k-points): 16 s on 16 vCPUs (AMD EPYC).", "Together these used 11 vCPU-minutes."]}}